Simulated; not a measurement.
{"formula": "Rb2La2NpS6", "space_group": "C2/m", "property": "band gap", "method": {"name": "HSE06, without phonons or spin–orbit coupling", "program": "dft", "known_error": "We have no test on such magnets, and in our tests on four magnetic dioxides of actinides HSE06 missed the measured gap by 0.3 eV on average."}, "notes": ["Spin–orbit coupling, which is left out, splits a partly filled f shell, and may change this gap markedly.", "Coordinates of k are in the reciprocal axes of the conventional cell.", "The remaining notes are on the crystal's structure and ground state.", "A partly filled 5f shell has several states in r²SCAN, and a calculation can end in one that is up to 0.1 eV per atom above the lowest, with another gap and another ranking of the magnetic orders.", "The ground state's moments on neptunium are the spins alone, without the orbital moments that spin–orbit coupling brings. The real moments on neptunium, and their order, may be quite different, or they may vanish.", "r²SCAN puts the filled 5f levels of neptunium too high and the empty ones too low, so the real gap may be much wider than r²SCAN's.", "r²SCAN+rVV10 can choose the wrong magnetic order, or give one to a crystal that really has none."], "caution": "The crystal's structure or ground state is in some doubt; see the notes after the results.", "values": {"band_gap_eV": 2.81, "gap_type": "direct", "valence_top_at": "zone-boundary point k = (0.5, 0.5, −0.5)", "conduction_bottom_at": "zone-boundary point k = (0.5, 0.5, −0.5)", "least_direct_gap_eV": 2.81, "band_gap_with_spin_orbit_eV": null}, "structure": {"cell": {"a": 7.305, "b": 12.526, "c": 8.063, "beta": 107.72}, "sites": [["Rb", "4g", 0, 0.1705, 0], ["La", "4h", 0, 0.3345, 0.5], ["Np", "2c", 0, 0, 0.5], ["S", "4i", 0.2459, 0, 0.3081], ["S", "8j", 0.2212, 0.1591, 0.6913]], "relaxed_in": "r²SCAN+rVV10", "starting_structure": "a calculated one from the Alexandria database"}, "ground_state": {"method": "r²SCAN+rVV10", "program": "dft", "energy_above_hull_meV_per_atom": 44, "band_gap_eV": 1.42, "band_gap_with_spin_orbit_eV": 1.28, "magnetic_order": "ferromagnetic", "kind_of_order_is_decided_in_this_method": false}, "notes_on_the_results": {"notes": ["Both edges belong to the majority spin.", "HSE06 with spin–orbit coupling isn't set up here for magnets. The change that the coupling makes in r²SCAN+rVV10 would leave a gap of 2.67 eV, but what it does to this partly filled shell there needn't hold in HSE06.", "The remaining notes are on the crystal's structure and ground state.", "The magnetic order is undecided, since the lowest states are too close to rank with confidence. The spins lie 7.3 Å or more apart and hardly couple, so they would be paramagnetic at all but the lowest temperatures.", "The gap depends on the order: in r²SCAN+rVV10 and on the same k-points, another state, with opposed spins and no net moment, has a gap that is 0.08 eV wider."]}, "run_times": {"this_property": ["HSE06 single point with band energies, 2 runs (11 atoms, 3×3×3 k-mesh, bands at 6 k-points, spin-polarised): 8.2 to 8.8 min each on 16 vCPUs (Intel Xeon).", "PBEsol+U single point, 3 runs (11 atoms, 8 k-points, spin-polarised): 21 to 66 s each on 4 vCPUs (Intel Xeon), summing to 2.3 min.", "PBEsol+U search for the lowest filling of the orbitals (11 atoms, 8 k-points, spin-polarised, light settings): 58 s on 4 vCPUs (Intel Xeon).", "Together these used 4.8 vCPU-hours."]}}